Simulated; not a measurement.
{"title": "On fluorinated monoclinic HfO₂(-111), with 18.3 F per nm², Sn(acac)₂ hands one acac to one Hf atom, and leaves with one of the surface's halogen atoms", "sort": "barrier of a ligand exchange", "process": "A model of a step in thermal atomic layer etching. Materials and reagents are varied systematically, so this pair needn't be a known or workable etch.", "equation": "F* + Sn(acac)₂ → acac* + SnF(acac)", "notation": "A star marks what is bound to the surface. Each gas is the one written molecule, though some would condense or form dimers, as those of Al and Ga do strongly. acac is acetylacetonate.", "surface": "fluorinated monoclinic HfO₂(-111), with 18.3 F per nm². The reacting atom is one of the top Hf atoms, chosen for its bonds to F. It starts with 5 F and 3 O as neighbours, of which 1 F is terminal. Only paths that hand the ligand to that atom were searched.", "series": [{"series": "On fluorides and fluorinated surfaces, Sn(acac)₂ hands one acac to a metal atom, and leaves with one of the surface's halogen atoms", "what_changes": "the surface", "here": "fluorinated monoclinic HfO₂(-111), with 18.3 F per nm²"}, {"series": "On surfaces of HfO₂ that end in a halide, Sn(acac)₂ hands one acac to a metal atom, and leaves with one of the surface's halogen atoms", "what_changes": "the face or the site", "here": "fluorinated monoclinic HfO₂(-111), with 18.3 F per nm²"}, {"series": "On fluorinated monoclinic HfO₂(-111), with 18.3 F per nm², a reagent hands one acac to one Hf atom, and leaves with one of the surface's halogen atoms", "what_changes": "the reagent", "here": "Sn(acac)₂"}], "method": {"slab": "The slab was cut from the bulk crystal, with 3 trilayers, of which the lowest is held. Some of the top layer's O were each exchanged for two F, at places that were sought with the learned potential PET-MAD and ranked in r²SCAN+rVV10. That layer is an oxyfluoride, with about a quarter of the F below the surface. Its back has the same ending, which is held too. For this record DFT relaxed all but the 48 held atoms of the slab's 132 (Hf₃₆O₄₈F₄₈), in a periodic cell of 11.87 by 12.09 Å at 114° (1.31 nm²) that is 30 Å high.", "dft": "Plane-wave PAW DFT, with a cutoff of 570 eV (around which the plane waves fade out), the Γ point alone, Gaussian smearing of 0.02 eV and a dipole correction. Each gas is one molecule in a box, at the same cutoff. Structures were converged on r²SCAN+rVV10's own forces, to 0.03 eV/Å unless a doubt says otherwise, by our optimiser, in which a learned potential only chooses the next point. Each energy is then a single point with a search for lower electronic states, magnetic ones included. The values in HSE06-D3(BJ), rev-vdW-DF2, RPBE and ωB97M-V are such single points on r²SCAN+rVV10's structures, and not those methods' own minima or saddles. RPBE has no dispersion term, so can put a state that dispersion binds, as it does a large adsorbed molecule, far too high.", "search": "Paths were searched with the potential PET-MAD (PET-MAD-S 1.6, learned from r²SCAN without spin), with D3(BJ) added. From 60 choices of reacting atoms it relaxed 336 poses with the bonds half made, tried to climb from 63 of them to saddles, and drove the bonds from 30 other starts, and found 12 paths, repeats included. The choices were of these sorts: Sn goes to a terminal F of the same Hf atom; Sn goes to a terminal F that isn't bonded to that Hf atom; Sn goes to a bridging F of the same Hf atom; Sn goes to a bridging F that isn't bonded to that Hf atom. 2 of the lowest paths were then tried in the DFT run that was kept. The record gives one that runs downhill from the gas if there is one, and otherwise the lowest, preferring those without side reactions. Each saddle has a negative curvature in DFT, and was followed down on both sides. A lower path, or another reaction altogether, may exist. Any barrier between the gas and the path's start wasn't searched for in DFT. Where a path's products lie above its saddle, it was ranked mostly by their energy in the potential. The potential also searched for deeper bound states, from about 30 starts in which the ligand had already passed. DFT relaxed the adsorbed complex from a given start, which one of this case's own DFT runs had met and passed over.", "zero_point_terms": "They are harmonic, from the vibrations of 9 atoms at and around the reacting bonds, with all the others held. None is given for a value whose free molecule isn't wholly among those atoms.", "warnings": "The optimiser's points go through the program's interface for dynamics, which can warn of a trajectory's energy whenever the search jumps to an unrelated structure. A real change of electronic state at a given structure shows against its single point, and is then listed as a doubt."}, "known_errors": ["This sort missed our check against the temperatures at which chlorosilanes begin to exchange Cl for F on fluoride powders, which tests only an order. Over 14 cases, the path's highest point over the free reagent in r²SCAN+rVV10 put 16 of 22 like pairs (73%) in the measured order, where the mark was 75% and chance gives 50%. No other reagent or sort of surface was tested. Si(CH₃)₄, which doesn't react, lay above SiCl₄ on 5 of the 5 fluorides that have both values, where the mark was 5 of 6. No single step's measured barrier was found.", "A search with twice the effort and another seed led DFT to a highest saddle or a product over 0.1 eV lower in 8 of 28 repeated cases (by up to 1.19 eV), and to another sort of outcome in 3. On bare oxides alone, it found a lower one in 4 of 7. A finer k-mesh changed 14 cases' energies by 0.003 eV on average (0.4% of their mean size), and by at most 0.01.", "Molecules and crystals passed our check of the changes between like cases, against measured or tabulated enthalpies, which include the vibrations that these energies lack. r²SCAN+rVV10's mean errors, with their shares of the enthalpies' mean size, were 0.17 eV (5%) for 19 sublimations of halides, 0.10 eV (9%) for 13 gaseous dimers and adducts, 0.31 eV (33%) for 9 gas reactions that each exchange two to four F for Cl (half of it from InF₃ alone) and 0.33 eV (35%) for 4 reactions that form gaseous acetylacetonates. In the first two groups its values mostly lie above the enthalpies. On r²SCAN+rVV10's structures the four shares were 4, 8, 50 and 52% in HSE06-D3(BJ); 11, 10, 39 and 46% in rev-vdW-DF2; 43, 42, 41 and 53% in RPBE; 4, 5, 35 and 24% in ωB97M-V.", "Energies are electronic ones, extrapolated to no smearing, with no zero-point, thermal or entropy terms and no spin–orbit coupling. They hold for this slab and coverage, and the slab's size wasn't varied for this case."], "doubts": ["Some of these results are doubtful; see the notes after them."], "reacting_bonds": {"site_and_mechanism": "Sn goes to a terminal F of the same Hf atom", "bonds_to_form": ["O140–Hf112", "Sn133–F131"], "bonds_to_break": ["Sn133–O134", "Sn133–O140"], "bonds_free_to_break_or_stay": ["F131–Hf112"]}, "outcome": "Two saddles were found on the path. This path's largest rise is from the path's end to the products apart. Off this path, a larger rise is the leaving molecule's desorption (with any later settling of the surface), after the exchange, from the most strongly bound state that a separate search found.", "values": [{"quantity": "barrier", "definition": "The energy of saddle 1 less that of the adsorbed complex. It's the path's largest rise from a minimum to a later saddle. The path itself starts 0.57 eV above the latter, and no barrier between those two was calculated.", "eV": {"r²SCAN+rVV10": 0.67, "HSE06-D3(BJ)": 0.81, "rev-vdW-DF2": 0.44, "RPBE": 0.31, "ωB97M-V": 0.58}, "agreement": "The slab's 4 methods with dispersion span 0.37 eV, or 55% of r²SCAN+rVV10's value.", "zero_point_term_to_add_eV": {"r²SCAN+rVV10": -0.02}}, {"quantity": "saddle's energy from the gas", "definition": "The energy of saddle 1 less that of the reactants apart. It's negative where the saddle lies below the gas's level.", "eV": {"r²SCAN+rVV10": -0.58, "HSE06-D3(BJ)": -0.7, "rev-vdW-DF2": -0.37, "RPBE": 1.11, "ωB97M-V": -0.67}, "agreement": "The slab's 4 methods with dispersion agree on the sign, and span 0.33 eV, or 57% of r²SCAN+rVV10's value. RPBE, without dispersion, has the opposite sign to r²SCAN+rVV10."}, {"quantity": "reverse barrier", "definition": "The energy of saddle 1 less that of the path's end. It's the largest such rise on the way back from the path's end.", "eV": {"r²SCAN+rVV10": 1.39, "HSE06-D3(BJ)": 1.59, "rev-vdW-DF2": 1.52, "RPBE": 1.93, "ωB97M-V": 1.4}, "agreement": "The slab's 4 methods with dispersion span 0.20 eV, or 14% of r²SCAN+rVV10's value.", "zero_point_term_to_add_eV": {"r²SCAN+rVV10": -0.02}}, {"quantity": "largest rise", "definition": "Each method's own largest rise from one state to a later one, between the reactants and the products, among the path's states that it calculated. In r²SCAN+rVV10 it's from the path's end to the products apart.", "eV": {"r²SCAN+rVV10": 1.24, "HSE06-D3(BJ)": 1.47, "rev-vdW-DF2": 1.3, "RPBE": 1.11, "ωB97M-V": 1.25}, "agreement": "The slab's 4 methods with dispersion span 0.23 eV, or 19% of r²SCAN+rVV10's value."}, {"quantity": "adsorption energy", "definition": "The energy of the adsorbed complex less that of the reactants apart. It's negative where the gas binds, before it reacts. Only places near the reacting sites were searched.", "eV": {"r²SCAN+rVV10": -1.25, "HSE06-D3(BJ)": -1.5, "rev-vdW-DF2": -0.81, "RPBE": 0.8, "ωB97M-V": -1.25}, "agreement": "The slab's 4 methods with dispersion agree on the sign, and span 0.69 eV, or 55% of r²SCAN+rVV10's value. RPBE, without dispersion, has the opposite sign to r²SCAN+rVV10."}, {"quantity": "reaction energy", "definition": "The energy of the products apart less that of the reactants apart. It's negative where the step releases energy. The surface after was relaxed from this path's end, and may not be in its lowest form.", "eV": {"r²SCAN+rVV10": -0.73, "HSE06-D3(BJ)": -0.81, "rev-vdW-DF2": -0.59, "RPBE": 0.23, "ωB97M-V": -0.82}, "agreement": "The slab's 4 methods with dispersion agree on the sign, and span 0.23 eV, or 32% of r²SCAN+rVV10's value. RPBE, without dispersion, has the opposite sign to r²SCAN+rVV10."}, {"quantity": "reaction energy before anything leaves", "definition": "The energy of the path's end less that of the reactants apart.", "eV": {"r²SCAN+rVV10": -1.97, "HSE06-D3(BJ)": -2.29, "rev-vdW-DF2": -1.89, "RPBE": -0.82, "ωB97M-V": -2.07}, "agreement": "The slab's 4 methods with dispersion agree on the sign, and span 0.40 eV, or 20% of r²SCAN+rVV10's value. RPBE, without dispersion, has the same sign as r²SCAN+rVV10."}, {"quantity": "desorption energy of what leaves", "definition": "The energy of the products apart less that of the path's end. It includes the surface's relaxation afterwards, and no barrier to it was searched for.", "eV": {"r²SCAN+rVV10": 1.24, "HSE06-D3(BJ)": 1.47, "rev-vdW-DF2": 1.3, "RPBE": 1.05, "ωB97M-V": 1.25}, "agreement": "The slab's 4 methods with dispersion agree on the sign, and span 0.23 eV, or 19% of r²SCAN+rVV10's value. RPBE, without dispersion, has the same sign as r²SCAN+rVV10."}, {"quantity": "energy of the deepest bound state that a separate search found", "definition": "From the reactants apart. The potential proposed it, and DFT relaxed it. The way into it wasn't calculated. In it the exchange is done, and the molecule that is to leave is still adsorbed. It has the bonds Hf103–F131 2.09, Hf104–O140 2.36, Hf112–O134 2.05, Hf112–O140 2.29, F131–Sn133 2.13, Sn133–O148 2.13 and Sn133–O154 2.10 Å.", "eV": {"r²SCAN+rVV10": -2.71, "HSE06-D3(BJ)": -2.83, "rev-vdW-DF2": -2.19, "RPBE": 0.39, "ωB97M-V": -2.94}, "agreement": "The slab's 4 methods with dispersion agree on the sign, and span 0.75 eV, or 28% of r²SCAN+rVV10's value. RPBE, without dispersion, has the opposite sign to r²SCAN+rVV10."}, {"quantity": "rise from that state", "definition": "The energy of the leaving gas and the surface after the step, less that state's. It is the leaving molecule's desorption (with any later settling of the surface), after the exchange, from the most strongly bound state that a separate search found. It matters only if the molecule reaches that state. The other values count from the path's own states.", "eV": {"r²SCAN+rVV10": 1.98, "HSE06-D3(BJ)": 2.01, "rev-vdW-DF2": 1.6, "RPBE": -0.17, "ωB97M-V": 2.12}, "agreement": "The slab's 4 methods with dispersion span 0.52 eV, or 26% of r²SCAN+rVV10's value. RPBE, without dispersion, has the opposite sign to r²SCAN+rVV10."}], "notes": ["No rate is given, since the barrier or the vibrations that were calculated don't support one."], "states": {"about": "All of these are r²SCAN+rVV10's, unless a key names another method. An atom's number is its place in the cell, and a bonded neighbour is any atom within about 1.3 times the sum of the covalent radii, which at a saddle can be a mere contact. Energies count from the surface before the step, with any arriving gas far away. An imaginary wavenumber is from DFT's curvature along a direction that the optimiser's model gave, so its size is a lower limit. Stiff vibrations are the harmonic ones above 1300 cm⁻¹, of the atoms around the reacting bonds alone. A slab's gap and edges are those of the whole thin slab at its k-points, surface states and underside included, so they aren't the material's own. Where a molecule has no bound empty level, its LUMO is a state of its box. The dipole is the whole cell's, and is positive where its positive end is on top. A bond is called parted once it's over a fifth longer than at first, so its atoms can still be bonded neighbours.", "in_order": [{"state": "the surface before the step", "is": "a minimum", "lengths_Å": {"F131–Hf112": 1.89}, "bonded_neighbours_Å": {"Hf112": "F131 1.89, F102 2.18, F119 2.21, F122 2.32, F116 2.42, O109 2.02, O89 2.15, O86 2.17", "F131": "Hf112 1.89"}, "bader_charges_e": {"Hf112": 2.82, "F131": -0.67}, "gap_eV": {"r²SCAN+rVV10": 5.26, "HSE06-D3(BJ)": 6.45}, "band_edges_from_the_vacuum_eV": {"r²SCAN+rVV10": {"highest_filled": -9.73, "lowest_empty": -4.48}, "HSE06-D3(BJ)": {"highest_filled": -10.62, "lowest_empty": -4.17}}, "dipole_e_Å": 0.02}, {"state": "the arriving gas", "is": "a molecule of SnC₁₀H₁₄O₄", "lengths_Å": {"Sn133–O134": 2.26, "Sn133–O140": 2.15}, "stiff_vibrations_per_cm": [1402, 1562], "bonded_neighbours_Å": {"Sn133": "O140 2.15, O154 2.15, O134 2.26, O148 2.26", "O134": "C135 1.26, Sn133 2.26", "O140": "C138 1.28, Sn133 2.15"}, "bader_charges_e": {"Sn133": 1.45, "O134": -1.24, "O140": -1.25}, "homo_lumo_gap_eV": {"r²SCAN+rVV10": 3.75, "HSE06-D3(BJ)": 4.62}}, {"state": "the adsorbed complex", "is": "a minimum off the path, the lowest that was found with the gas whole, which may lie at another site", "energy_eV": -1.25, "lengths_Å": {"Sn133–O134": 2.08, "Sn133–O140": 2.2, "Sn133–Hf104": 3.12, "Sn133–F127": 2.9}, "stiff_vibrations_per_cm": [1368, 1541], "bonded_neighbours_Å": {"Hf104": "O109 1.95, O83 2.07, O91 2.27, F125 2.05, F117 2.06, F94 2.13, F101 2.41, Sn133 3.12", "F127": "Hf107 1.91", "Sn133": "O148 2.07, O134 2.08, O154 2.15, O140 2.20, Hf104 3.12", "O134": "C135 1.29, Sn133 2.08", "O140": "C138 1.27, Sn133 2.20"}, "bader_charges_e": {"Hf104": 2.68, "F127": -0.7, "Sn133": 1.56, "O134": -1.23, "O140": -1.23, "sum over the atoms from the gas": 0.32}, "gap_eV": {"r²SCAN+rVV10": 2.15, "HSE06-D3(BJ)": 2.91}, "dipole_e_Å": 0.68, "other_bonds_since_the_reactants": "Hf104–Sn133 formed, and Hf107–F124 parted"}, {"state": "the path's start", "is": "a minimum", "energy_eV": -0.68, "lengths_Å": {"O140–Hf112": 3.75, "Sn133–F131": 3.01, "Sn133–O134": 2.28, "Sn133–O140": 2.18, "F131–Hf112": 1.89}}, {"state": "saddle 1", "is": "a saddle", "energy_eV": -0.58, "lengths_Å": {"O140–Hf112": 2.83, "Sn133–F131": 2.58, "Sn133–O134": 2.32, "Sn133–O140": 2.27, "F131–Hf112": 1.91}, "angles_deg": {"Sn133–O140–Hf112": 105, "F131–Hf112–O140": 60, "O134–Sn133–F131": 108, "O140–Sn133–F131": 62, "Hf112–F131–Sn133": 128}, "imaginary_wavenumber_per_cm": 25, "stiff_vibrations_per_cm": [1361, 1562], "bonded_neighbours_Å": {"Hf112": "F131 1.91, F119 2.16, F122 2.24, F102 2.27, F116 2.46, O109 2.03, O86 2.21, O89 2.24", "F131": "Hf112 1.91, Sn133 2.58", "Sn133": "O154 2.15, O148 2.24, O140 2.27, O134 2.32, F131 2.58", "O134": "C135 1.26, Sn133 2.32", "O140": "C138 1.30, Sn133 2.27"}, "bader_charges_e": {"Hf112": 2.84, "F131": -0.71, "Sn133": 1.48, "O134": -1.23, "O140": -1.25}, "gap_eV": {"r²SCAN+rVV10": 1.86, "HSE06-D3(BJ)": 2.65}, "dipole_e_Å": 0.51, "other_bonds_since_the_reactants": "Hf107–F124 parted"}, {"state": "intermediate 1", "is": "a minimum", "energy_eV": -1.09, "lengths_Å": {"O140–Hf112": 2.01, "Sn133–F131": 2.31, "Sn133–O134": 2.22, "Sn133–O140": 3.47, "F131–Hf112": 1.96}, "bonded_neighbours_Å": {"Hf112": "F131 1.96, F119 2.11, F122 2.15, F116 2.34, F102 2.44, O140 2.01, O109 2.06, O89 2.60", "F131": "Hf112 1.96, Sn133 2.31", "Sn133": "O148 2.14, O154 2.16, O134 2.22, F131 2.31", "O134": "C135 1.27, Sn133 2.22", "O140": "C138 1.31, Hf112 2.01"}, "bader_charges_e": {"Hf112": 2.86, "F131": -0.73, "Sn133": 1.5, "O134": -1.26, "O140": -1.24}, "gap_eV": {"r²SCAN+rVV10": 3.11, "HSE06-D3(BJ)": 3.88}, "dipole_e_Å": 1.3, "other_bonds_since_the_reactants": "O86–Hf112, O89–Hf112, Hf106–F125 and Hf107–F124 parted"}, {"state": "saddle 2", "is": "a saddle", "energy_eV": -1.07, "lengths_Å": {"O140–Hf112": 1.97, "Sn133–F131": 2.29, "Sn133–O134": 2.26, "Sn133–O140": 3.52, "F131–Hf112": 1.96}, "angles_deg": {"Sn133–O140–Hf112": 84, "F131–Hf112–O140": 88, "O134–Sn133–F131": 69, "O140–Sn133–F131": 51, "Hf112–F131–Sn133": 129}, "imaginary_wavenumber_per_cm": 45, "stiff_vibrations_per_cm": [1311, 1490], "bonded_neighbours_Å": {"Hf112": "F131 1.96, F122 2.09, F119 2.11, F116 2.32, F102 2.71, O140 1.97, O109 2.07", "F131": "Hf112 1.96, Sn133 2.29", "Sn133": "O148 2.14, O154 2.16, O134 2.26, F131 2.29", "O134": "C135 1.28, Sn133 2.26", "O140": "C138 1.31, Hf112 1.97"}, "bader_charges_e": {"Hf112": 2.86, "F131": -0.73, "Sn133": 1.51, "O134": -1.27, "O140": -1.23}, "gap_eV": {"r²SCAN+rVV10": 3.18, "HSE06-D3(BJ)": 3.98}, "dipole_e_Å": 1.6, "other_bonds_since_the_reactants": "O86–Hf112, O89–Hf112, F102–Hf112, Hf106–F125 and Hf107–F124 parted"}, {"state": "the path's end", "is": "a minimum", "energy_eV": -1.97, "lengths_Å": {"O140–Hf112": 1.97, "Sn133–F131": 2.22, "Sn133–O134": 4.15, "Sn133–O140": 4.94, "F131–Hf112": 1.99}, "stiff_vibrations_per_cm": [1316, 1516], "bonded_neighbours_Å": {"Hf112": "O140 1.97, O134 2.11, O109 2.15, F131 1.99, F122 2.12, F119 2.20, F116 2.43", "F131": "Hf112 1.99, Sn133 2.22", "Sn133": "O148 2.13, O154 2.18, F131 2.22, F129 2.36", "O134": "C135 1.28, Hf112 2.11", "O140": "C138 1.31, Hf112 1.97"}, "bader_charges_e": {"Hf112": 2.83, "F131": -0.75, "Sn133": 1.56, "O134": -1.21, "O140": -1.21}, "gap_eV": {"r²SCAN+rVV10": 3.21, "HSE06-D3(BJ)": 4.04}, "dipole_e_Å": 1.63, "other_bonds_since_the_reactants": "Hf112–O134 and F129–Sn133 formed, and O86–Hf112, O89–Hf112, F102–Hf112, Hf106–F125, Hf107–F124, Hf108–F126 and Hf113–F123 parted"}, {"state": "the surface after the step", "is": "a minimum", "lengths_Å": {"O140–Hf112": 2.34}, "stiff_vibrations_per_cm": [1340, 1536], "bonded_neighbours_Å": {"Hf112": "O134 2.04, O109 2.05, O86 2.13, O89 2.15, O140 2.34, F122 2.20, F119 2.23, F102 2.26, F116 2.68", "O134": "C135 1.27, Hf112 2.04", "O140": "C138 1.30, Hf104 2.34, Hf112 2.34"}, "bader_charges_e": {"Hf112": 2.81, "O134": -1.23, "O140": -1.27}, "gap_eV": {"r²SCAN+rVV10": 3.5, "HSE06-D3(BJ)": 4.34}, "band_edges_from_the_vacuum_eV": {"r²SCAN+rVV10": {"highest_filled": -6.9, "lowest_empty": -3.4}, "HSE06-D3(BJ)": {"highest_filled": -7.4, "lowest_empty": -3.06}}, "dipole_e_Å": 1.09, "other_bonds_since_the_reactants": "Hf104–O140 and Hf112–O134 formed, and Hf108–F126 parted"}, {"state": "the leaving gas", "is": "a molecule of SnC₅H₇O₂F", "lengths_Å": {"Sn133–F131": 1.96}, "bonded_neighbours_Å": {"F131": "Sn133 1.96", "Sn133": "F131 1.96, O148 2.13, O154 2.13"}, "bader_charges_e": {"F131": -0.76, "Sn133": 1.44}, "homo_lumo_gap_eV": {"r²SCAN+rVV10": 3.84, "HSE06-D3(BJ)": 4.66}}]}, "structures": {"about": "Positions in Å of the reacting groups and the atoms that hold them, with the vacuum along +z. The minima and saddles are r²SCAN+rVV10's. The slab is periodic in its plane, so two bonded atoms may be printed a cell apart.", "the path's start": "Hf112 -1.41 3.29 15.03; F129 1.76 4.42 16.27; F131 -1.03 3.91 16.76; Sn133 -2.95 4.01 19.09; O134 -5.07 3.19 19.03; C135 -5.40 2.01 19.34; C136 -6.84 1.79 19.70; C137 -4.52 0.91 19.32; C138 -3.24 0.94 18.77; C139 -2.51 -0.36 18.57; O140 -2.64 1.99 18.33; H141 -7.13 2.53 20.45; H142 -7.03 0.78 20.06; H143 -7.45 1.97 18.81; H144 -4.90 -0.05 19.62; H145 -1.46 -0.18 18.37; H146 -2.95 -0.91 17.74; H147 -2.61 -1.00 19.45; O148 -0.79 3.60 19.62; C149 -0.38 2.62 20.29; C150 1.04 2.19 20.03; C151 -1.14 1.94 21.26; C152 -2.43 2.31 21.64; C153 -3.09 1.63 22.80; O154 -3.15 3.20 21.07; H155 1.08 1.78 19.01; H156 1.40 1.44 20.73; H157 1.69 3.06 20.04; H158 -0.67 1.14 21.81; H159 -2.45 0.89 23.27; H160 -4.01 1.15 22.46; H161 -3.38 2.38 23.54", "saddle 1": "Hf112 -1.41 3.27 15.17; F129 1.86 4.44 16.26; F131 -0.72 4.28 16.64; Sn133 -1.51 4.28 19.09; O134 -3.82 4.07 19.08; C135 -4.46 2.99 19.17; C136 -5.91 3.05 19.55; C137 -3.88 1.72 18.96; C138 -2.69 1.50 18.30; C139 -2.26 0.09 18.04; O140 -1.90 2.43 17.83; H141 -6.01 2.83 20.62; H142 -6.49 2.31 19.00; H143 -6.30 4.05 19.36; H144 -4.47 0.85 19.20; H145 -1.19 0.03 17.90; H146 -2.78 -0.30 17.16; H147 -2.56 -0.57 18.86; O148 0.48 3.25 19.02; C149 0.77 2.11 19.49; C150 2.02 1.48 18.94; C151 0.02 1.42 20.45; C152 -1.13 1.90 21.07; C153 -1.78 1.11 22.17; O154 -1.72 3.01 20.81; H155 1.75 0.91 18.04; H156 2.48 0.78 19.64; H157 2.73 2.25 18.64; H158 0.39 0.46 20.78; H159 -1.24 0.18 22.39; H160 -2.80 0.87 21.87; H161 -1.84 1.72 23.07", "saddle 2": "Hf112 -1.61 3.26 15.97; F129 1.99 4.47 16.28; F131 -0.48 4.45 17.05; Sn133 -0.67 5.03 19.26; O134 -2.69 4.72 18.31; C135 -3.75 4.13 18.72; C136 -4.93 4.98 19.04; C137 -3.82 2.73 18.90; C138 -2.91 1.83 18.40; C139 -3.00 0.37 18.68; O140 -1.93 2.19 17.60; H141 -4.74 5.50 19.98; H142 -5.85 4.40 19.11; H143 -5.04 5.75 18.27; H144 -4.70 2.32 19.39; H145 -2.01 -0.07 18.72; H146 -3.55 -0.11 17.86; H147 -3.55 0.19 19.60; O148 0.51 3.24 19.12; C149 0.34 2.08 19.62; C150 1.15 0.99 19.00; C151 -0.55 1.78 20.66; C152 -1.45 2.69 21.23; C153 -2.36 2.25 22.33; O154 -1.59 3.92 20.87; H155 0.61 0.64 18.11; H156 1.28 0.13 19.66; H157 2.11 1.37 18.66; H158 -0.57 0.77 21.03; H159 -2.20 1.21 22.61; H160 -3.40 2.39 22.00; H161 -2.21 2.89 23.20", "the path's end": "Hf112 -1.72 3.18 16.44; F129 1.99 4.73 16.24; F131 -0.34 4.37 17.22; Sn133 1.24 5.44 18.36; O134 -2.70 4.21 17.99; C135 -3.67 3.77 18.70; C136 -4.65 4.79 19.18; C137 -3.82 2.41 19.01; C138 -2.94 1.44 18.56; C139 -3.05 0.01 18.93; O140 -1.96 1.73 17.74; H141 -4.15 5.73 19.38; H142 -5.22 4.45 20.04; H143 -5.35 4.96 18.35; H144 -4.64 2.11 19.64; H145 -2.06 -0.42 19.06; H146 -3.52 -0.51 18.10; H147 -3.67 -0.13 19.82; O148 1.88 3.42 18.63; C149 1.26 2.45 19.18; C150 1.76 1.09 18.85; C151 0.15 2.58 20.03; C152 -0.44 3.78 20.43; C153 -1.52 3.78 21.47; O154 -0.10 4.94 20.00; H155 1.19 0.72 17.98; H156 1.60 0.38 19.66; H157 2.80 1.12 18.55; H158 -0.26 1.67 20.44; H159 -1.90 2.78 21.66; H160 -2.33 4.44 21.15; H161 -1.11 4.19 22.39", "the deeper bound state": "O86 -0.19 2.63 13.34; O89 -2.95 3.84 13.61; F102 -0.19 4.97 14.51; Hf103 -7.36 3.26 14.72; Hf104 -1.94 -0.26 14.74; O109 -2.33 1.56 14.18; Hf112 -1.39 3.18 15.02; F116 -2.57 5.51 15.48; F119 0.65 2.45 15.68; F122 -3.35 3.11 15.92; F131 -8.13 3.32 16.66; Sn133 -8.59 2.20 18.41; O134 -1.04 4.01 16.87; C135 -0.84 3.65 18.07; C136 -0.43 4.73 19.01; C137 -0.99 2.33 18.50; C138 -1.32 1.26 17.68; C139 -1.60 -0.07 18.32; O140 -1.41 1.34 16.39; H141 0.63 4.94 18.82; H142 -0.55 4.45 20.05; H143 -0.97 5.65 18.77; H144 -0.89 2.13 19.55; H145 -0.73 -0.73 18.20; H146 -2.44 -0.56 17.83; H147 -1.81 0.06 19.38; O148 -8.88 4.17 19.17; C149 -8.02 5.12 19.04; C150 -8.58 6.50 19.16; C151 -6.65 4.93 18.83; C152 -6.00 3.69 18.83; C153 -4.50 3.64 18.82; O154 -6.58 2.54 18.89; H155 -7.81 7.26 19.14; H156 -9.17 6.57 20.07; H157 -9.26 6.66 18.32; H158 -6.04 5.81 18.71; H159 -4.15 3.48 19.84; H160 -4.07 4.56 18.44; H161 -4.17 2.79 18.22"}, "notes_on_the_results": {"doubts": ["The path's start lies 0.57 eV above the adsorbed complex. No path up to it was converged, so a higher saddle may lie there.", "In saddle 1 the molecule comes within 2.7 Å of its periodic image, so the values are those of a crowded layer.", "The highest saddle lies 0.8 eV above the top of the potential's best path. Either the potential is that far off here, or DFT has lost a lower route.", "In the adsorbed complex, from which the barrier counts, the gas is bonded to Hf104 and not to the reacting site. It binds there by 1.25 eV in r²SCAN+rVV10, so much of that value may be its release, and not the reaction's own barrier.", "Off the path, the search met a minimum at -1.75 eV in r²SCAN+rVV10, in which one O has already passed from Sn to Hf104. So there may be an easier way, and no value counts from it."]}, "run_times": ["search for a molecule's low forms with the learned potential OrbMol-v2, 2 runs (16 to 29 atoms): 108 to 932 s each on 8 vCPUs (AMD EPYC).", "search for the step's paths with the learned potential PET-MAD and D3(BJ), 2 runs (161 atoms): 17,911 to 26,585 s each on 16 vCPUs (AMD EPYC).", "r²SCAN+rVV10 relaxation, with the learned potential PET-MAD choosing the steps, 17 runs (132 to 161 atoms): 49 to 768 s each on 16 vCPUs (AMD EPYC, Intel Xeon, Intel Xeon 6975P-C).", "r²SCAN+rVV10 single point, with a search for lower electronic states, 22 runs (132 to 161 atoms): 137 to 1,464 s each on 16 vCPUs (AMD EPYC, AMD EPYC 9755, Intel Xeon).", "r²SCAN+rVV10 relaxation of a molecule in the DFT code, with the learned potential PET-MAD choosing the steps, 2 runs (29 atoms): 73 to 370 s each on 16 vCPUs (AMD EPYC).", "r²SCAN+rVV10 single point of a molecule in the DFT code, with a search for lower electronic states, 2 runs (29 atoms): 47 s each on 16 vCPUs (AMD EPYC).", "r²SCAN+rVV10 search for saddles and their ends in the DFT code, with the learned potential PET-MAD choosing the steps, 2 runs (161 atoms): 3,961 to 20,612 s each on 16 vCPUs (AMD EPYC).", "search for the lowest product with the learned potential PET-MAD and D3(BJ) (161 atoms): 536 s on 16 vCPUs (AMD EPYC).", "r²SCAN+rVV10 relaxation of a molecule in the DFT code, with the learned potential PET-MAD choosing the steps, 3 runs (16 atoms): 56 to 126 s each on 8 vCPUs (AMD EPYC, Intel Xeon).", "r²SCAN+rVV10 single point of a molecule in the DFT code, with a search for lower electronic states, 4 runs (16 atoms): 45 to 94 s each on 8 vCPUs (AMD EPYC, Intel Xeon).", "rev-vdW-DF2 single point of a molecule in the DFT code, with a search for lower electronic states, 2 runs (29 atoms): 32 to 41 s each on 16 vCPUs (AMD EPYC).", "RPBE single point of a molecule in the DFT code, with a search for lower electronic states, 2 runs (29 atoms): 17 to 22 s each on 16 vCPUs (AMD EPYC, Intel Xeon).", "HSE06-D3(BJ) single point of a molecule in the DFT code, with a search for lower electronic states, 4 runs (16 to 29 atoms): 10 to 19 s each on one H200.", "ωB97M-V single point of a molecule in the DFT code, with a search for lower electronic states, 2 runs (16 to 29 atoms): 19 to 26 s each on one H100.", "rev-vdW-DF2 single point of a molecule in the DFT code, with a search for lower electronic states, 2 runs (16 atoms): 34 to 44 s each on 8 vCPUs (AMD EPYC).", "RPBE single point of a molecule in the DFT code, with a search for lower electronic states, 2 runs (16 atoms): 20 to 27 s each on 8 vCPUs (AMD EPYC).", "rev-vdW-DF2 single point, with a search for lower electronic states, 5 runs (132 to 161 atoms): 74 to 308 s each on 16 vCPUs (AMD EPYC, Intel Xeon).", "RPBE single point, with a search for lower electronic states, 5 runs (132 to 161 atoms): 55 to 94 s each on 16 vCPUs (AMD EPYC).", "HSE06-D3(BJ) single point, with a search for lower electronic states, 3 runs (132 to 145 atoms): 23 to 26 s each on one H200.", "ωB97M-V single point, with a search for lower electronic states, 2 runs (132 to 145 atoms): 54 to 67 s each on one H200.", "r²SCAN+rVV10 force constants by finite differences in the DFT code, 13 runs (29 to 161 atoms): 190 to 2,124 s each on 16 vCPUs (AMD EPYC, AMD EPYC 9755, Intel Xeon).", "r²SCAN+rVV10 force constants by finite differences in the DFT code (16 atoms): 155 s on 8 vCPUs (AMD EPYC).", "HSE06-D3(BJ) single point, with a search for lower electronic states (161 atoms): 836 s on 16 vCPUs (AMD EPYC).", "ωB97M-V single point, with a search for lower electronic states (161 atoms): 8,726 s on 16 vCPUs (Intel Xeon).", "rev-vdW-DF2 single points on 6 structures in the DFT code, with a search for lower electronic states (161 atoms): 1,298 s on 16 vCPUs (Intel Xeon).", "RPBE single points on 6 structures in the DFT code, with a search for lower electronic states (161 atoms): 525 s on 16 vCPUs (Intel Xeon).", "HSE06-D3(BJ) single points on 6 structures in the DFT code, with a search for lower electronic states (161 atoms): 9,604 s on 16 vCPUs (Intel Xeon).", "ωB97M-V single points on 6 structures in the DFT code, with a search for lower electronic states (161 atoms): 16,448 s on 16 vCPUs (AMD EPYC).", "search for bound states with the learned potential PET-MAD and D3(BJ) (161 atoms): 525 s on 16 vCPUs (AMD EPYC).", "HSE06-D3(BJ) single point, with a search for lower electronic states (161 atoms): 40 s on one H100.", "ωB97M-V single point, with a search for lower electronic states, 2 runs (145 to 161 atoms): 63 to 73 s each on one H100.", "search for low forms with the learned potential PET-MAD and D3(BJ) (145 atoms): 2,433 s on 16 vCPUs (AMD EPYC).", "r²SCAN+rVV10 relaxation of a molecule in the DFT code, with the learned potential OrbMol-v2 choosing the steps, 2 runs (16 to 29 atoms): 28 to 823 s each on 16 vCPUs (AMD EPYC).", "ωB97M-V single point of a molecule in the DFT code, with a search for lower electronic states, 2 runs (16 to 29 atoms): 23 to 29 s each on one H200."]}